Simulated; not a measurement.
{"formula": "Sc2HfIr5B2", "space_group": "P4/mbm", "property": "optical response and colour of a metal", "method": {"name": "r²SCAN", "program": "dft", "known_error": "In our tests on 21 metals, its reflectance near 633 nm missed the measured one by 4 percentage points in the median, but by 19 to 28 in copper, TiN and AuAl₂, and in an earlier test by 38 in VN."}, "notes": ["The spectrum is that of independent particles, without local fields or spin–orbit coupling. The free electrons' damping isn't calculated, but taken as 0.1 eV. The transitions between bands are smeared by 0.1 eV, and their lifetimes, which would smooth peaks and dips, are left out.", "A reflectance is a flat surface's at normal incidence, and the colour is that of its mirror reflection in daylight. They and ε are means over polarisations. The film is free-standing and has that mean ε, and the sunlight is AM1.5G. The sphere is far smaller than the wavelength, and a value for a range is a mean over photon energy. The dip is the lowest clear local minimum from 390 to 750 nm, and its place is only rough.", "The lowest plasmon is taken as the first energy at which ε₁ rises through zero with an ε₂ under 2, or under 5 if that zero is sharp. The strongest peak of energy loss can lie far higher. Over 8 eV ε₁ often grazes zero, so the plasmon can be many eV wide, and another zero could have counted. Its energy hasn't been tested against measurement."], "caution": "Some of these results are doubtful; see the notes after them.", "structure": {"cell": {"a": 9.46, "c": 3.174}, "sites": [["Sc", "4g", 0.1756, 0.6756, 0], ["Hf", "2a", 0, 0, 0], ["Ir", "2c", 0, 0.5, 0.5], ["Ir", "8j", 0.0715, 0.2228, 0.5], ["B", "4g", 0.3803, 0.8803, 0]], "relaxed_in": "r²SCAN", "starting_structure": "a calculated one from the Alexandria database"}, "values": {"unscreened_plasma_energy_of_free_electrons_eV": 3.62, "least_unscreened_plasma_energy_over_polarisations_eV": 0.95, "polarisation_of_plasmon_and_onset": "along c", "lowest_plasmon_eV": 17.14, "interband_onset_eV": null, "reflectance_percent": {"450 nm": 47, "550 nm": 47, "633 nm": 50, "650 nm": 50}, "permittivity_at_633_nm": {"ε1": 11, "ε2": 19}, "dip_in_reflectance": {"wavelength_nm": 490, "reflectance_percent": 46}, "interband_ε2": {"0.5 eV": 23, "0.75 eV": 19, "1 eV": 14, "1.25 eV": 19, "1.5 eV": 22, "2 eV": 19, "3 eV": 19, "5 eV": 13}, "colour_CIELAB": {"L*": 74, "a*": 2, "b*": 1, "C*": 2}, "sunlight_absorbed_by_an_opaque_piece_percent": 47, "daylight_through_a_10_nm_film_percent": 23, "width_of_hyperbolic_range_eV": 0.58, "absorption_of_a_small_sphere_in_water_um2_per_um3": {"400 to 700 nm": 11, "700 to 1350 nm": 3.7}, "mean_interband_ε2_from_800_to_2500_nm": 19}, "ground_state": {"method": "r²SCAN", "program": "dft", "energy_above_hull_meV_per_atom": 14, "magnetic_order": "none"}, "notes_on_the_results": {"notes": ["The free electrons' plasma energy is 3.62 eV (1.0 across c and 6.1 along c). The plasmon is given for light polarised along c, where the crystal conducts best. That polarisation's ε₁ first rises through zero at 2.07 eV, but with an ε₂ of 12 that is too damped to count as a plasmon. The lowest zero that is sharp, or has little loss, is the plasmon at 17.14 eV.", "Up to 8 eV, the mean ε₂ of the transitions between bands has a local peak of 23 at 1.6 eV. For light polarised along c, the ε₂ of the transitions between bands is already over 1 at 0.3 eV, the lowest energy that is looked at, so no onset is given. A clear window, in which it stays under 1 just above the plasmon, is looked for only where the plasmon lies under 5 eV.", "At 633 nm, by axis, ε is 16 + 22i across c and −1.2 + 13i along c. Depending on the polarisation, it reflects 51% across c and 49% along c, a contrast of 2 points.", "The absorption of a small sphere of it in water has no strong, clear peak between 0.5 and 5 eV, but rises to 38 μm² per μm³ by 5 eV. The sphere's plasmon needs ε₁ near −3.5 and a small ε₂.", "From 0.36 eV to 0.94 eV the crystal is hyperbolic: ε₁ is negative for one polarisation and positive for another, and in both larger in size than ε₂. The loss matters least at 0.48 eV, where ε is 27 + 16i across c and −119 + 68i along c. Its lower end is set by the positive ε₁, and just beyond it ε is 20 + 20i across c. Its upper end is set by the negative ε₁, and just beyond it ε is −25 + 26i along c.", "Its free electrons move almost only along one direction. Such a metal often opens a gap by a Peierls distortion, which needs a larger cell or less symmetry than the relaxation allows."]}, "run_times": {"this_property": ["r²SCAN single point with independent-particle optics (20 atoms, 224 k-points, 112-point k-mesh for the optics, 313 bands, k·p interpolation between the k-points): 8.0 min on 4 vCPUs (Intel Xeon)."]}}